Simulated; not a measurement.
{"formula": "La2Pd2O5", "space_group": "P4_2/m", "property": "point defect", "of": {"defect": "La on Pd's site"}, "method": {"name": "HSE06 supercell at one k-point, with the atoms held where r²SCAN left them after a search in PBEsol, and corrected for its size", "program": "VASP 6.6.1, with our DFT code for the band gap and the permittivities, and pydefect 0.10.1 for the correction", "known_error": "This sort of defect wasn't checked systematically, but donors' levels deeper than 0.1 eV were 0.3 eV from measured ones on average, and anion vacancies' 0.5 eV."}, "notes": ["Charges from +2 to −1 were calculated, in a supercell of 72 atoms whose images lie 11.0 Å apart. There, at one mean-value k-point, away from Γ, VASP relaxed 14 defect structures with PBEsol, and then, with r²SCAN, the best at each charge that the defect held. A relaxation stops, often at its first step in the second functional, once it is predicted to gain under 4 meV more in the first or 8 meV in the second, and that gain is counted. One that runs out of steps may have up to 50 meV left. The size correction (after Kumagai and Oba) uses a static permittivity of 17.4 to 18.0 by axis.", "VASP then ran HSE06 on four of the defect's structures and on the perfect cell, with the atoms held. Those are the states that were stable in r²SCAN or might become so, with any other spin that lay lowest in PBEsol but that neither of the two could hold, and the hybrid hasn't tested any other charge. The valence-band top is the perfect cell's highest level, moved by r²SCAN's step from its k-point to the true top, and the gap of 2.9 eV is HSE06's by our DFT code.", "Only the nearest neighbours are listed, so longer bonds may be left out.", "In such a compound of Pd, HSE06's gap may be too wide as well as too narrow, and the levels' depths err with it.", "The remaining notes are on the crystal's structure and ground state.", "In our tests on compounds of Rh, Ir, Pd, Pt or Au with oxygen or a halogen, the gap in r²SCAN was typically 30 to 50% narrower than HSE06's, which may itself be too wide."], "caution": "Some of these results are doubtful; see the notes after them.", "structure": {"cell": {"a": 6.711, "c": 5.625}, "sites": [["La", "4j", 0.1078, 0.2632, 0], ["Pd", "4j", 0.4052, 0.6898, 0], ["O", "2e", 0, 0, 0.25], ["O", "8k", 0.2018, 0.5944, 0.2423]], "relaxed_in": "r²SCAN", "starting_structure": "a measured one from the Crystallography Open Database"}, "values": {"host_band_gap_eV": 2.87, "stable_charges": [1, 0], "further_charges_may_be_stable": true, "transition_levels": [{"charges": "+1/0", "above_valence_band_eV": 1.96, "below_conduction_band_eV": 0.91}]}, "ground_state": {"method": "r²SCAN", "program": "our DFT code", "energy_above_hull_meV_per_atom": 0, "magnetic_order": "none"}, "notes_on_the_results": {"notes": ["A charge of −1 isn't counted, since its last carriers may belong to the host, and stay near the defect only in so small a cell. But it may be a real state of the defect.", "As the Fermi level rises through the gap, the defect's charge seems to go from +1 to 0, then −1. (+1/0) lies 1.96 eV above the valence-band top and 0.91 eV below the conduction-band bottom. (0/−1) isn't settled, and came out 2.38 eV above the valence-band top and 0.49 eV below the conduction-band bottom.", "Counting from the valence-band top, the study from r²SCAN's energies, in the same gap, has (+1/0) at 2.08 eV.", "At a charge of +1, it has 4 O at 2.24 to 2.34 Å, where Pd had 4 O at 2.03 to 2.06 Å, and lies 0.8 Å off the site. At a charge of 0, with one unpaired electron and 67% of the atoms' spin on one Pd, it has 8 O at 2.47 to 2.66 Å, where Pd had 4 O at 2.03 to 2.06 Å, and lies 1.3 Å off the site, and one Pd atom has moved 1.8 Å away from the defect's site. At a charge of −1, it has 8 O at 2.49 to 2.63 Å, where Pd had 4 O at 2.03 to 2.06 Å, and lies 1.3 Å off the site, and one Pd atom has moved 1.8 Å away from the defect's site.", "Where La has a partly filled d or f shell, its levels are less sure, since its structures and spins come from semilocal functionals, and a hybrid too can misplace such a shell. At a charge of −1 the extra electrons spread widely from each of the search's usual starting structures that settled in PBEsol, whose conduction band lies too low. So four distorted starting structures were relaxed again at a k-point where that band lies 0.09 eV higher. None gave a settled structure with those electrons localised in the gap. A DX centre isn't ruled out."]}, "run_times": {"this_property": ["Our DFT code, r²SCAN single point (18 atoms, 36 k-points): 9 s on 4 vCPUs (AMD EPYC).", "Our DFT code, HSE06 single point with band energies (18 atoms, 54 k-points, bands at 2 k-points): 1.9 min on 16 vCPUs (AMD EPYC).", "Our DFT code, r²SCAN single point with band energies (18 atoms, 90 k-points, bands at 4 k-points): 11 s on 4 vCPUs (AMD EPYC).", "Our DFT code, r²SCAN DFPT Γ-point phonons, permittivity and Born charges with their ground state (18 atoms, 54 k-points, further k-points of its own for the field's response): 55 s on 16 vCPUs (AMD EPYC).", "pydefect, finite-size charge corrections, 18 runs: 2 to 4 s each on 4 vCPUs, summing to 43 s.", "Its runs, timed or not, include those on the perfect crystal, and the semilocal search for the defect's structures."]}}